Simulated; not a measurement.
{"formula": "Ba5As4", "space_group": "Cmce", "property": "surface energy and band edges", "of": {"face": "(1 1 0)", "termination": "half a plane of Ba, with Ba at 0.17 Å and As at 0.80 Å beneath it as cut"}, "method": {"name": "r²SCAN+rVV10 on a slab", "program": "dft"}, "notes": ["The cut leaves half of one plane on each side, and a face that ends in a whole plane can have very different values.", "The cut breaks 16.0 Ba–As (3.28 to 3.53 Å) and 1.2 As–As (2.54 Å) bonds per nm², for the two new faces together.", "The slab is bare and stoichiometric. A learned potential (PET-OMat) chose its cut and starting positions, from which r²SCAN+rVV10 relaxed it, with its middle held."], "caution": "Some of these results are doubtful; see the notes after them.", "structure": {"cell": {"a": 16.849, "b": 8.544, "c": 8.618}, "sites": [["Ba", "4a", 0, 0, 0], ["Ba", "16g", 0.1469, 0.1689, 0.3357], ["As", "8d", 0.198, 0, 0], ["As", "8f", 0, 0.1051, 0.6042]], "relaxed_in": "r²SCAN+rVV10", "starting_structure": "a calculated one from the Open Quantum Materials Database", "slab": {"atoms": 108, "thickness_A": 22.9, "surface_cell": {"a": 9.45, "b": 17.24, "gamma": 90.0}}}, "values": {"surface_energy_J_per_m2": null, "ionisation_energy_eV": null, "electron_affinity_eV": null}, "ground_state": {"method": "r²SCAN+rVV10", "program": "dft", "energy_above_hull_meV_per_atom": 0, "magnetic_order": "none"}, "notes_on_the_results": {"notes": ["More than 3.5 Å below the face, neighbouring atoms move 0.5 Å against each other as the slab relaxes, so it may no longer be a piece of this crystal. So its figures are unreliable, and none is given as a value.", "The remaining notes are on the crystal's structure and ground state.", "At its size, the gap in r²SCAN+rVV10 is typically 20 to 40% too narrow, by our tests, and can be under half the real one."], "on_the_method": {"known_error": "None applies, since it gives no value."}}, "run_times": {"this_property": ["The learned potential PET-OMat, first guess at the structure, which DFT may not use (18 atoms): 10 s on 4 vCPUs (AMD EPYC).", "The learned potential PET-OMat, screening and relaxations of candidate slabs, 3 runs (at most 128 atoms): from 35 s (1 face) to 7.5 min (13 faces) on 16 vCPUs, summing to 9.5 min.", "r²SCAN+rVV10 relaxation in a fixed cell, 6 runs (cell with vacuum): from 29 s (36 atoms, 9 k-points, 5 steps) to 4.8 min (108 atoms, 6 k-points, 7 steps) on 16 vCPUs (AMD EPYC), summing to 11 min.", "r²SCAN+rVV10 single point, 13 runs: from 9 s (18 atoms, 4×4×4 k-mesh) to 3.5 min (54 atoms, 42 k-points, cell with vacuum) on 16 vCPUs (AMD EPYC), summing to 12 min.", "r²SCAN+rVV10 single point, 2 runs (36 atoms, 4 k-points, cell with vacuum): 33 to 40 s each on 4 vCPUs (AMD EPYC).", "r²SCAN+rVV10 single point with band energies, 3 runs (cell with vacuum): from 85 s (54 atoms, 16 k-points, bands at 16 k-points) to 5.7 min (108 atoms, 6 k-points, bands at 14 k-points) on 16 vCPUs (AMD EPYC), summing to 9.3 min.", "r²SCAN+rVV10 single point with band energies (18 atoms, 36 k-points, bands at 1 k-point): 25 s on 4 vCPUs (AMD EPYC).", "HSE06 single point with band energies (18 atoms, 36 k-points, bands at 5 k-points): 40 s on 32 vCPUs (AMD EPYC).", "HSE06 single point, 2 runs (36 atoms, 4 k-points, cell with vacuum): 64 to 74 s each on 16 vCPUs (AMD EPYC).", "Together these used 12 vCPU-hours.", "These runs were for 4 cuts of its faces together."]}}